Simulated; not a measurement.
{"formula": "Eu4N2BrCl", "space_group": "P-6m2", "property": "magnetic ground state among collinear orders", "method": {"name": "r²SCAN", "program": "dft", "known_error": "On compounds whose moments are Eu's in our tests, it told rightly whether a magnet has a net moment or is an antiferromagnet in 40 of 65, gave a net moment to 25 of the 51 antiferromagnets, and gave moments to all 6 that have no magnetic order. Its competing phases and elements may have used any of our builds. Put on one zero, their energies agreed within 0.13 meV per atom in nine of ten, but about one magnetic run in fifty ended in another state."}, "notes": ["The moments are spins alone, and a site's is that within a sphere whose radius is about 0.4 of its atom's shortest bond.", "A label such as Eu1 counts that element's sites, in the structure's order.", "The polarisation is averaged over about 0.1 eV.", "r²SCAN can make the volume of a compound of divalent Eu 5% too small.", "r²SCAN can choose the wrong magnetic order in a metal."], "caution": "Some of these results are doubtful; see the notes after them.", "structure": {"cell": {"a": 3.749, "c": 14.276}, "sites": [["Eu", "2g", 0, 0, 0.3489], ["Eu", "2h", "1/3", "2/3", 0.1626], ["N", "2i", "2/3", "1/3", 0.256], ["Br", "1a", 0, 0, 0], ["Cl", "1d", "1/3", "2/3", 0.5]], "relaxed_in": "r²SCAN", "starting_structure": "a calculated one from the Open Quantum Materials Database"}, "values": {"magnetic_order": "ferromagnetic", "kind_of_order_is_decided_in_this_method": false, "net_moment_μB_per_formula_unit": 28.0, "magnetisation_T": 1.88, "site_moments_μB": {"Eu1": 6.66, "Eu2": 6.66, "N": -0.23}, "spin_polarisation_at_fermi_level_percent": 100, "whole_band_gap_of_the_insulating_spin_eV": 2.62, "list_of_orders": [{"order": "parallel spins", "energy_meV_per_magnetic_atom": 0}, {"order": "spins opposed in none of the Eu1–Eu2 pairs at 3.43 Å, all of the Eu1–Eu1 pairs at 4.31 Å, none of the Eu2–Eu2 pairs at 4.64 Å, none of the Eu1–Eu2 pairs at 5.08 Å, all of the Eu1–Eu1 pairs at 5.72 Å and none of the Eu2–Eu2 pairs at 5.97 Å", "energy_meV_per_magnetic_atom": 2.2}, {"order": "spins opposed in none of the Eu1–Eu2 pairs at 3.43 Å, none of the Eu1–Eu1 pairs at 4.31 Å, all of the Eu2–Eu2 pairs at 4.64 Å, none of the Eu1–Eu2 pairs at 5.08 Å, none of the Eu1–Eu1 pairs at 5.72 Å and all of the Eu2–Eu2 pairs at 5.97 Å", "energy_meV_per_magnetic_atom": 2.7}, {"order": "spins opposed in all of the Eu1–Eu2 pairs at 3.43 Å, none of the Eu1–Eu1 pairs at 4.31 Å, all of the Eu2–Eu2 pairs at 4.64 Å, all of the Eu1–Eu2 pairs at 5.08 Å, none of the Eu1–Eu1 pairs at 5.72 Å and all of the Eu2–Eu2 pairs at 5.97 Å", "energy_meV_per_magnetic_atom": 58}]}, "ground_state": {"method": "r²SCAN", "program": "dft", "energy_above_hull_meV_per_atom": 2}, "notes_on_the_results": {"notes": ["By their coarse meshes of k-points, the list's energies can be several meV off.", "The magnetic order is undecided, since the lowest states are too close to rank with confidence. One of them has opposed spins and no net moment, and the values are for another. The pairs that N or Br bridges at over 140° are Eu–N–Eu at 5.08 Å (180°); and Eu–Br–Eu at 5.97 Å (140°).", "This is the lowest state found from 19 collinear starts. The list's distances and energies, per Eu, are from rougher runs with fewer k-points, on the structure relaxed from parallel spins. With the full k-points, and relaxed only where that promised a gain, the best other state lies 2.1 meV per Eu higher. The list leaves out further states, from +4.9 up.", "It is a half-metal, with its gap in the minority spin. r²SCAN puts europium's filled 4f states too high, which often closes a gap, and then makes its magnetic order and spin polarisation unreliable. In that functional the crystal's electrons nearly fill whole bands, so the real one may well be a semiconductor."]}}